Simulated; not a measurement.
{"formula": "V2Fe5SiB2", "space_group": "P4/mbm", "property": "magnetic moments under pressure", "method": {"name": "r²SCAN, from cells of slightly less and more volume with the shape and atoms relaxed, at 0 K", "program": "dft", "known_error": "In our tests of r²SCAN on three strongly magnetic metals, the net moment's fall with pressure was within 12% of the measured one in two of them, but three times too small in YFe₂, and in 29 crystals whose d ln m/d ln V was 1 or more, another meta-GGA found no magnetic order in half, and typically differed by a factor of two in the rest."}, "notes": ["The remaining notes are on the crystal's structure and ground state.", "r²SCAN puts the magnetic metals Cr, Fe and Co too low in energy beside many of their compounds, so one that has been made can seem unstable, most of all where that element is among its competing phases."], "caution": "The crystal's structure or ground state is in some doubt; see the notes after the results.", "values": {"log_moment_slope_with_log_volume": 8.33, "hydrostatic_bulk_modulus_GPa": 290}, "structure": {"cell": {"a": 8.4, "c": 2.743}, "sites": [["V", "4g", 0.1755, 0.6755, 0], ["Fe", "2c", 0, 0.5, 0.5], ["Fe", "8j", 0.0693, 0.2126, 0.5], ["Si", "2a", 0, 0, 0], ["B", "4g", 0.376, 0.876, 0]], "relaxed_in": "r²SCAN", "starting_structure": "a calculated one from the Alexandria database"}, "ground_state": {"method": "r²SCAN", "program": "dft", "energy_above_hull_meV_per_atom": 184, "magnetic_order": "antiferromagnetic", "kind_of_order_is_decided_in_this_method": false}, "notes_on_the_results": {"notes": ["With 2% less and more volume (steps of 0.02 in ln V), and the shape and atoms relaxed, in the same magnetic order, the pressure changes by +6.06 and −5.55 GPa, which is a bulk modulus of 290 GPa. Each 1% of volume changes a by 0.34% and c by 0.33%.", "The integral of the spin density's size, which is 0.08 μB per atom, changes by −14.63% when squeezed and by +18.68% when stretched, so d ln m/d ln V is 8.33.", "The remaining notes are on the crystal's structure and ground state.", "The magnetic order is undecided, since the lowest states are too close to rank with confidence. DFT often gives a metal weak moments that the real one lacks, so this one's may not be real."]}, "run_times": {"this_property": ["r²SCAN relaxation in a fixed cell, 6 runs (20 atoms, 450 k-points, spin-polarised): from 52 s (1 step) to 5.1 min (4 steps) on 16 vCPUs, summing to 20 min."]}}